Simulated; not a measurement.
{"formula": "BaPd2In3", "space_group": "Cmcm", "property": "orbital make-up of the electronic states", "method": {"name": "r²SCAN, with Löwdin's projections of the states", "program": "our DFT code", "known_error": "In our tests on 61 crystals, our DFT code and VASP agreed within 0.05 eV on a centre and 1 point on a share nine times in ten, but another choice of orbitals often changes a share by 10 to 60% of itself, and typically moves a centre by 0.1 eV, or by 0.3 for an early metal's d and 0.7 for a metal's p."}, "notes": ["Our DFT code projects the states on free atoms' orbitals, made orthogonal by Löwdin's method, and our own script averages over energy, so counts and shares are approximate.", "A shell's centre is the mean energy of the middle 80% of its filled states, over all its element's atoms, and its marks are the means around their 10% and 90% points. Its count includes its share of the bonds, so a formally empty shell has one too.", "Energies are from the Fermi level, and states are counted down to −12 eV, or −17 for Ba 5p, In 5s and In 5p. A shell may have gaps between its marks, so its centre is a mean and needn't be a level. Weight in a distant band can pull a mark far out, and the centre too.", "Densities of states are of both spins, and are converged to about 5%, except beside narrow peaks and in dips. Those at the Fermi level are averaged over about 0.1 eV, so beside a steep edge they take in its tail.", "The rest of the states lies in shells that aren't named, such as most elements' outer s, or in no orbital, as between the atoms. Most metals' empty p shells aren't projected on, so their neighbours' counts and shares take in part of that weight.", "The empty d shell of Ba is projected on for the shares, and not for the counts.", "The d shell of Ba is wide enough to take in part of the neighbours' states, so its weight at the Fermi level can be too high.", "These states are calculated without spin–orbit coupling, which would split Ba 5p and In 5p."], "structure": {"cell": {"a": 11.312, "b": 8.794, "c": 5.83}, "sites": [["Ba", "4c", 0, 0.1514, 0.25], ["Pd", "8e", 0.2945, 0, 0], ["In", "4c", 0, 0.5557, 0.25], ["In", "8g", 0.1918, 0.7786, 0.25]], "relaxed_in": "r²SCAN", "starting_structure": "a calculated one from the Alexandria database"}, "values": {"filled_shells": {"Ba 5p": {"electrons_per_atom": 5.9, "centre_eV": -14.09, "lower_mark_eV": -14.4, "upper_mark_eV": -13.8}, "Pd 4d": {"electrons_per_atom": 9.4, "centre_eV": -3.09, "lower_mark_eV": -4.4, "upper_mark_eV": -1.9}, "In 5s": {"electrons_per_atom": 1.2, "centre_eV": -5.81, "lower_mark_eV": -8.1, "upper_mark_eV": -1.7}, "In 5p": {"electrons_per_atom": 2.3, "centre_eV": -2.74, "lower_mark_eV": -6.9, "upper_mark_eV": -0.4}}, "states_at_the_fermi_level_per_eV_per_atom": 0.5, "mean_states_per_eV_per_atom_in_ranges_from_the_fermi_level": {"−1.5 to 0 eV": 0.49, "−0.3 to 0 eV": 0.47, "0 to 0.3 eV": 0.47, "0 to 1.5 eV": 0.36}, "shares_at_the_fermi_level_percent": {"In 5p": 49, "Ba 5d": 21, "Pd 4d": 20, "In 5s": 4, "the rest": 6}, "states_at_the_fermi_level_per_eV_per_atom_of_its_element": {"Ba 5d": 0.63, "Pd 4d": 0.3, "In 5s": 0.04, "In 5p": 0.49}}, "ground_state": {"method": "r²SCAN", "program": "our DFT code", "energy_above_hull_meV_per_atom": 9, "magnetic_order": "none"}, "notes_on_the_results": {"notes": ["Within 1.5 eV of the Fermi level the density of states, per eV and atom and averaged over about 0.1 eV, is highest (0.52) at −0.45 eV. Within 1.5 eV of the Fermi level it is lowest (0.27) at +0.95 eV."]}, "run_times": {"this_property": ["Our DFT code, r²SCAN single point with density of states, 2 runs (12 atoms, 150 k-points, 1,100-point k-mesh for the density of states): 40 to 47 s each on 16 vCPUs (AMD EPYC).", "Of these, the runs added for the analysis of the shells (methods run: r²SCAN) used 13 vCPU-minutes.", "Of these, the runs added for the analysis of the Fermi level (methods run: r²SCAN) used 11 vCPU-minutes.", "A calculation may also rest on runs that weren't added for it."]}}